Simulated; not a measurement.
{"formula": "KAsSe2", "space_group": "Cc", "property": "relaxed structure and ground state", "method": {"name": "PBE", "program": "VASP 6.6.1", "in_general": "The crystal is relaxed with density functional theory in VASP, a plane-wave PAW code, using PBE, a GGA functional, with spin. DFT starts from a learned potential's guess (PET-MAD or PET-OMat) where that lies near the starting structure, and from the starting structure too where the guess goes far. A few collinear magnetic orders are tried wherever a moment survives, and the relaxation keeps the starting symmetry unless such an order lowers it. All this is at 0 K, for perfectly ordered crystals, without zero-point energy, spin–orbit coupling, a Hubbard U or long-range dispersion forces. VASP gives the energies, forces and stresses, and our own optimiser moves the atoms and the cell, with the stress corrected for the finite cutoff.", "caveats": ["It is sometimes given in P1, a subgroup of this structure's Cc."]}, "values": {"volume_Å3_per_atom": 34.26, "density_g_per_cm3": 3.3, "formation_energy_eV_per_atom": -0.628, "band_gap_eV": 1.58, "least_direct_gap_eV": 1.67, "magnetic_order": "none"}, "structure": {"cell": {"a": 7.935, "b": 11.228, "c": 12.886, "beta": 107.24}, "sites": [["K", "4a", 0, 0.0018, 0], ["K", "4a", 0.0644, 0.2744, 0.7599], ["As", "4a", 0.0096, 0.4229, 0.45], ["As", "4a", 0.0789, 0.3574, 0.1829], ["Se", "4a", 0.312, 0.4942, 0.214], ["Se", "4a", 0.3292, 0.2145, 0.0024], ["Se", "4a", 0.3548, 0.0427, 0.7537], ["Se", "4a", 0.4004, 0.1182, 0.49]], "relaxed_in": "PBE", "starting_structure": "a calculated one from the Materials Project", "before_relaxation": {"space_group": "Cc", "cell": {"a": 7.836, "b": 10.796, "c": 12.763, "beta": 107.81}, "sites": [["K", "4a", 0, 0.014, 0], ["K", "4a", 0.0596, 0.2744, 0.7615], ["As", "4a", 0.0119, 0.4261, 0.4442], ["As", "4a", 0.0746, 0.3511, 0.1783], ["Se", "4a", 0.3071, 0.4932, 0.2112], ["Se", "4a", 0.3431, 0.2189, 0.0012], ["Se", "4a", 0.3488, 0.0459, 0.7471], ["Se", "4a", 0.3921, 0.1241, 0.4842]]}}, "measured": ["Measured at an unlisted temperature: a = 7.750 Å, b = 10.576 Å, c = 12.627 Å and β = 107.87° (Sheldrick and Häusler, Zeitschrift für anorganische und allgemeine Chemie 561, 139, 1988; COD 1540955). The relaxed volume is 11.3% larger. In the measured cell, the relaxed fractional coordinates put every atom within 0.19 Å of its measured place. One K atom's 2 nearest As in the measured crystal lie at a mean of 3.87 Å, and in the relaxed one the same atoms lie at a mean of 4.21 Å. One K atom's nearest K in the measured crystal lies at 4.19 Å, and in the relaxed one those two lie 4.49 Å apart. Either the calculation or the measurement may be at fault, since published coordinates are often much less sure than the cell."], "notes_on_the_results": {"notes": ["Relaxed KAsSe₂: space group Cc, 16 atoms in the primitive cell, 34.26 Å³ per atom, 3.30 g/cm³", "Neighbours: K1 has 6 Se at 3.49 to 3.66 Å and 1 As at 3.85 Å [1 more Se at 4.33 Å]. K2 has 7 Se at 3.28 to 3.77 Å and 1 As at 3.97 Å [4 more As at 4.23 to 4.29 Å]. As1 and As2 have 3 Se at 2.34 to 2.49 Å and 1 K at 3.85 to 3.97 Å. Se1 and Se2 have 1 As at 2.34 to 2.35 Å and 4 K at 3.28 to 3.57 Å. Se3 has 2 As at 2.49 Å (96° apart) and 3 K (1 at 3.43, 1 at 3.49 and 1 at 3.66 Å). Se4 has 2 As at 2.47 and 2.48 Å (100° apart) and 2 K at 3.49 and 3.77 Å.", "Formation energy: −0.628 eV per atom, from bcc K (space group Im-3m), grey As (space group R-3m) and trigonal Se (space group P3_121).", "Magnetism: no moments survive from a start with parallel spins.", "Band gap (PBE): 1.58 eV, indirect, from a point near k = (0, 0.35, 0) to a point near k = (0.01, 1, −0.17). The least direct gap is 1.67 eV, at a point near k = (0.01, 1, 0.16). Here k is in the reciprocal axes of the conventional cell."]}, "run_times": {"this_calculation": ["The learned potential PET-MAD, first guess at the structure, which DFT may not use (16 atoms): 12 s on 4 vCPUs (Intel Xeon).", "VASP, PBE single point, 2 runs (16 atoms): 49 s (12 k-points, spin-polarised, light settings) and 65 s (45 k-points) on 32 vCPUs (AMD EPYC).", "The learned potential PET-OMat, finite-difference Hessian to precondition DFT's relaxation (16 atoms): 15 s on 4 vCPUs (Intel Xeon).", "VASP, PBE relaxation (16 atoms, 12 k-points, 5 steps): 2.6 min on 32 vCPUs (AMD EPYC).", "VASP, PBE single point with band energies (16 atoms, 18 k-points, bands at 91 k-points): 3.5 min on 32 vCPUs (AMD EPYC).", "Together these used 4.3 vCPU-hours."]}}